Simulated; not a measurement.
{"formula": "MnF4", "space_group": "I4_1/a", "property": "shifts of the vibrations at Γ with pressure", "method": {"name": "harmonic modes at Γ, from force constants by displacements in r²SCAN+U, in cells with 2% less and more volume, with the shape and atoms relaxed, in the same magnetic order", "program": "The DFT code, with our own scripts for the modes and their slopes", "known_error": "We haven't tested a magnet's slopes against measurement, but in 14 insulators without moments, half of 62 measured slopes, all under 10 cm⁻¹ per GPa, were met within 0.4."}, "notes": ["A Grüneisen parameter is −d ln ν/d ln V, and a slope is that times the frequency over the bulk modulus, both at zero pressure and 0 K.", "In our tests, two codes' Grüneisen parameters differed by up to 0.15 for lines above 170 cm⁻¹, and mostly by up to 0.4 for those from 90 to 150, and none under 90 was compared. For a line near 90 cm⁻¹ that pressure softens fast, they were −5.9 and −4.4.", "Polar modes are taken at their transverse frequencies.", "The remaining notes are on the crystal's structure and ground state.", "In our tests on five chlorides and bromides, the gap in r²SCAN with a U was up to 1.5 eV too narrow. We have tested no fluoride, whose gap may be several eV too narrow.", "r²SCAN+U can choose the wrong magnetic order, or give one to a crystal that really has none."], "caution": "The crystal's structure or ground state is in some doubt; see the notes after the results.", "values": {"highest_mode_slope_cm-1_per_GPa": 2.4, "highest_mode_gruneisen_parameter": 0.05, "least_gruneisen_parameter_of_modes_from_50_cm-1": -1.8, "modes": [{"frequency_cm-1": 64, "symmetry": "Bg", "allowed_in": "Raman", "gruneisen_parameter": -1.8, "slope_cm-1_per_GPa": -6.9, "kinetic_energy_and_motion": "F 100%"}, {"frequency_cm-1": 77, "symmetry": "Bg", "allowed_in": "Raman", "gruneisen_parameter": 2.9, "slope_cm-1_per_GPa": 13.4, "kinetic_energy_and_motion": "F 72%, Mn 28%"}, {"frequency_cm-1": 83, "symmetry": "Ag", "allowed_in": "Raman", "gruneisen_parameter": 1.3, "slope_cm-1_per_GPa": 6.5, "kinetic_energy_and_motion": "F 68%, Mn 32%"}, {"frequency_cm-1": 86, "symmetry": "Eu", "allowed_in": "infrared", "gruneisen_parameter": 1.9, "slope_cm-1_per_GPa": 9.8, "kinetic_energy_and_motion": "F 72%, Mn 28%"}, {"frequency_cm-1": 91, "symmetry": "Au", "allowed_in": "infrared", "gruneisen_parameter": 1.6, "slope_cm-1_per_GPa": 8.8, "kinetic_energy_and_motion": "F 84%, Mn 16%"}, {"frequency_cm-1": 92, "symmetry": "Eg", "allowed_in": "Raman", "gruneisen_parameter": 0.6, "slope_cm-1_per_GPa": 3.1, "kinetic_energy_and_motion": "F 73%, Mn 27%"}, {"frequency_cm-1": 96, "symmetry": "Bu", "allowed_in": "neither Raman nor infrared", "gruneisen_parameter": 0.6, "slope_cm-1_per_GPa": 3.3, "kinetic_energy_and_motion": "F 76%, Mn 24%"}, {"frequency_cm-1": 109, "symmetry": "Ag", "allowed_in": "Raman", "gruneisen_parameter": 1.1, "slope_cm-1_per_GPa": 7.3, "kinetic_energy_and_motion": "F 66%, Mn 34%"}, {"frequency_cm-1": 119, "symmetry": "Eg", "allowed_in": "Raman", "gruneisen_parameter": 1.6, "slope_cm-1_per_GPa": 11.7, "kinetic_energy_and_motion": "F 74%, Mn 26%"}, {"frequency_cm-1": 119, "symmetry": "Bg", "allowed_in": "Raman", "gruneisen_parameter": 0.2, "slope_cm-1_per_GPa": 1.8, "kinetic_energy_and_motion": "F 58%, Mn 42%"}, {"frequency_cm-1": 124, "symmetry": "Bu", "allowed_in": "neither Raman nor infrared", "gruneisen_parameter": 1.6, "slope_cm-1_per_GPa": 12.1, "kinetic_energy_and_motion": "F 88%"}, {"frequency_cm-1": 138, "symmetry": "Au", "allowed_in": "infrared", "gruneisen_parameter": 0.4, "slope_cm-1_per_GPa": 3.5, "kinetic_energy_and_motion": "F 80%, Mn 20%"}, {"frequency_cm-1": 142, "symmetry": "Eg", "allowed_in": "Raman", "gruneisen_parameter": 0.8, "slope_cm-1_per_GPa": 6.8, "kinetic_energy_and_motion": "F 87%"}, {"frequency_cm-1": 145, "symmetry": "Eu", "allowed_in": "infrared", "gruneisen_parameter": 1.2, "slope_cm-1_per_GPa": 10.6, "kinetic_energy_and_motion": "F 92%"}, {"frequency_cm-1": 151, "symmetry": "Bg", "allowed_in": "Raman", "gruneisen_parameter": 1.0, "slope_cm-1_per_GPa": 8.9, "kinetic_energy_and_motion": "F 81%, Mn 19%"}, {"frequency_cm-1": 156, "symmetry": "Bu", "allowed_in": "neither Raman nor infrared", "gruneisen_parameter": 0.2, "slope_cm-1_per_GPa": 1.6, "kinetic_energy_and_motion": "F 85%"}, {"frequency_cm-1": 166, "symmetry": "Au", "allowed_in": "infrared", "gruneisen_parameter": 0.5, "slope_cm-1_per_GPa": 4.6, "kinetic_energy_and_motion": "F 97%"}, {"frequency_cm-1": 167, "symmetry": "Eg", "allowed_in": "Raman", "gruneisen_parameter": 0.3, "slope_cm-1_per_GPa": 3.2, "kinetic_energy_and_motion": "F 81%, Mn 19%"}, {"frequency_cm-1": 169, "symmetry": "Ag", "allowed_in": "Raman", "gruneisen_parameter": 0.7, "slope_cm-1_per_GPa": 7.4, "kinetic_energy_and_motion": "F 74%, Mn 26%"}, {"frequency_cm-1": 174, "symmetry": "Eu", "allowed_in": "infrared", "gruneisen_parameter": 0.7, "slope_cm-1_per_GPa": 7.4, "kinetic_energy_and_motion": "F 95%"}, {"frequency_cm-1": 188, "symmetry": "Ag", "allowed_in": "Raman", "gruneisen_parameter": 0.6, "slope_cm-1_per_GPa": 6.9, "kinetic_energy_and_motion": "F 91%"}, {"frequency_cm-1": 193, "symmetry": "Eu", "allowed_in": "infrared", "gruneisen_parameter": 0.17, "slope_cm-1_per_GPa": 1.9, "kinetic_energy_and_motion": "F 84%, Mn 16%"}, {"frequency_cm-1": 197, "symmetry": "Au", "allowed_in": "infrared", "gruneisen_parameter": 0.57, "slope_cm-1_per_GPa": 6.8, "kinetic_energy_and_motion": "F 83%, Mn 17%"}, {"frequency_cm-1": 198, "symmetry": "Bu", "allowed_in": "neither Raman nor infrared", "gruneisen_parameter": 0.3, "slope_cm-1_per_GPa": 3.6, "kinetic_energy_and_motion": "F 73%, Mn 27%"}, {"frequency_cm-1": 203, "symmetry": "Ag", "allowed_in": "Raman", "gruneisen_parameter": 0.14, "slope_cm-1_per_GPa": 1.7, "kinetic_energy_and_motion": "F 97%"}, {"frequency_cm-1": 206, "symmetry": "Bg", "allowed_in": "Raman", "gruneisen_parameter": 0.31, "slope_cm-1_per_GPa": 4.0, "kinetic_energy_and_motion": "F 79%, Mn 21%"}, {"frequency_cm-1": 208, "symmetry": "Bu", "allowed_in": "neither Raman nor infrared", "gruneisen_parameter": 0.34, "slope_cm-1_per_GPa": 4.4, "kinetic_energy_and_motion": "F 77%, Mn 23%"}, {"frequency_cm-1": 210, "symmetry": "Eg", "allowed_in": "Raman", "gruneisen_parameter": 0.5, "slope_cm-1_per_GPa": 6.5, "kinetic_energy_and_motion": "F 88%"}, {"frequency_cm-1": 228, "symmetry": "Ag", "allowed_in": "Raman", "gruneisen_parameter": 0.3, "slope_cm-1_per_GPa": 4.1, "kinetic_energy_and_motion": "F 74%, Mn 26%"}, {"frequency_cm-1": 240, "symmetry": "Bg", "allowed_in": "Raman", "gruneisen_parameter": 0.07, "slope_cm-1_per_GPa": 1.0, "kinetic_energy_and_motion": "F 85%"}, {"frequency_cm-1": 243, "symmetry": "Bu", "allowed_in": "neither Raman nor infrared", "gruneisen_parameter": 0.17, "slope_cm-1_per_GPa": 2.5, "kinetic_energy_and_motion": "F 86%"}, {"frequency_cm-1": 244, "symmetry": "Eg", "allowed_in": "Raman", "gruneisen_parameter": 0.08, "slope_cm-1_per_GPa": 1.2, "kinetic_energy_and_motion": "F 84%, Mn 16%"}, {"frequency_cm-1": 250, "symmetry": "Bg", "allowed_in": "Raman", "gruneisen_parameter": -0.16, "slope_cm-1_per_GPa": -2.5, "kinetic_energy_and_motion": "F 95%"}, {"frequency_cm-1": 251, "symmetry": "Au", "allowed_in": "infrared", "gruneisen_parameter": 0.07, "slope_cm-1_per_GPa": 1.1, "kinetic_energy_and_motion": "F 89%"}, {"frequency_cm-1": 259, "symmetry": "Eu", "allowed_in": "infrared", "gruneisen_parameter": 0.05, "slope_cm-1_per_GPa": 0.8, "kinetic_energy_and_motion": "F 96%"}, {"frequency_cm-1": 276, "symmetry": "Au", "allowed_in": "infrared", "gruneisen_parameter": 0.26, "slope_cm-1_per_GPa": 4.4, "kinetic_energy_and_motion": "F 84%, Mn 16%"}, {"frequency_cm-1": 277, "symmetry": "Eg", "allowed_in": "Raman", "gruneisen_parameter": 0.2, "slope_cm-1_per_GPa": 3.4, "kinetic_energy_and_motion": "F 76%, Mn 24%"}, {"frequency_cm-1": 279, "symmetry": "Eu", "allowed_in": "infrared", "gruneisen_parameter": 0.2, "slope_cm-1_per_GPa": 3.4, "kinetic_energy_and_motion": "F 83%, Mn 17%"}, {"frequency_cm-1": 281, "symmetry": "Ag", "allowed_in": "Raman", "gruneisen_parameter": 0.25, "slope_cm-1_per_GPa": 4.3, "kinetic_energy_and_motion": "F 90%"}, {"frequency_cm-1": 281, "symmetry": "Bu", "allowed_in": "neither Raman nor infrared", "gruneisen_parameter": 0.11, "slope_cm-1_per_GPa": 1.9, "kinetic_energy_and_motion": "F 72%, Mn 28%"}, {"frequency_cm-1": 288, "symmetry": "Eu", "allowed_in": "infrared", "gruneisen_parameter": 0.24, "slope_cm-1_per_GPa": 4.3, "kinetic_energy_and_motion": "F 81%, Mn 19%"}, {"frequency_cm-1": 294, "symmetry": "Au", "allowed_in": "infrared", "gruneisen_parameter": 0.18, "slope_cm-1_per_GPa": 3.2, "kinetic_energy_and_motion": "F 73%, Mn 27%"}, {"frequency_cm-1": 299, "symmetry": "Eg", "allowed_in": "Raman", "gruneisen_parameter": 0.18, "slope_cm-1_per_GPa": 3.3, "kinetic_energy_and_motion": "F 79%, Mn 21%"}, {"frequency_cm-1": 305, "symmetry": "Bu", "allowed_in": "neither Raman nor infrared", "gruneisen_parameter": 0.22, "slope_cm-1_per_GPa": 4.2, "kinetic_energy_and_motion": "F 78%, Mn 22%"}, {"frequency_cm-1": 312, "symmetry": "Bg", "allowed_in": "Raman", "gruneisen_parameter": 0.25, "slope_cm-1_per_GPa": 4.7, "kinetic_energy_and_motion": "F 84%, Mn 16%"}, {"frequency_cm-1": 315, "symmetry": "Ag", "allowed_in": "Raman", "gruneisen_parameter": 0.26, "slope_cm-1_per_GPa": 5.0, "kinetic_energy_and_motion": "F 100%"}, {"frequency_cm-1": 327, "symmetry": "Au", "allowed_in": "infrared", "gruneisen_parameter": 0.25, "slope_cm-1_per_GPa": 5.0, "kinetic_energy_and_motion": "F 82%, Mn 18%"}, {"frequency_cm-1": 328, "symmetry": "Eu", "allowed_in": "infrared", "gruneisen_parameter": 0.32, "slope_cm-1_per_GPa": 6.4, "kinetic_energy_and_motion": "F 79%, Mn 21%"}, {"frequency_cm-1": 329, "symmetry": "Eg", "allowed_in": "Raman", "gruneisen_parameter": 0.27, "slope_cm-1_per_GPa": 5.4, "kinetic_energy_and_motion": "F 86%"}, {"frequency_cm-1": 334, "symmetry": "Bu", "allowed_in": "neither Raman nor infrared", "gruneisen_parameter": 0.29, "slope_cm-1_per_GPa": 5.9, "kinetic_energy_and_motion": "F 90%"}, {"frequency_cm-1": 341, "symmetry": "Ag", "allowed_in": "Raman", "gruneisen_parameter": 0.24, "slope_cm-1_per_GPa": 5.0, "kinetic_energy_and_motion": "F 90%"}, {"frequency_cm-1": 349, "symmetry": "Bg", "allowed_in": "Raman", "gruneisen_parameter": 0.11, "slope_cm-1_per_GPa": 2.4, "kinetic_energy_and_motion": "F 84%, Mn 16%"}, {"frequency_cm-1": 353, "symmetry": "Eg", "allowed_in": "Raman", "gruneisen_parameter": 0.28, "slope_cm-1_per_GPa": 6.1, "kinetic_energy_and_motion": "F 93%"}, {"frequency_cm-1": 355, "symmetry": "Au", "allowed_in": "infrared", "gruneisen_parameter": 0.29, "slope_cm-1_per_GPa": 6.2, "kinetic_energy_and_motion": "F 94%"}, {"frequency_cm-1": 357, "symmetry": "Bu", "allowed_in": "neither Raman nor infrared", "gruneisen_parameter": 0.24, "slope_cm-1_per_GPa": 5.3, "kinetic_energy_and_motion": "F 97%"}, {"frequency_cm-1": 369, "symmetry": "Bg", "allowed_in": "Raman", "gruneisen_parameter": 0.42, "slope_cm-1_per_GPa": 9.4, "kinetic_energy_and_motion": "F 88%"}, {"frequency_cm-1": 376, "symmetry": "Eu", "allowed_in": "infrared", "gruneisen_parameter": 0.24, "slope_cm-1_per_GPa": 5.5, "kinetic_energy_and_motion": "F 77%, Mn 23%"}, {"frequency_cm-1": 385, "symmetry": "Ag", "allowed_in": "Raman", "gruneisen_parameter": 0.23, "slope_cm-1_per_GPa": 5.5, "kinetic_energy_and_motion": "F 71%, Mn 29%"}, {"frequency_cm-1": 394, "symmetry": "Bg", "allowed_in": "Raman", "gruneisen_parameter": 0.3, "slope_cm-1_per_GPa": 7.2, "kinetic_energy_and_motion": "F 78%, Mn 22%; stretches Mn–F"}, {"frequency_cm-1": 397, "symmetry": "Eu", "allowed_in": "infrared", "gruneisen_parameter": 0.34, "slope_cm-1_per_GPa": 8.3, "kinetic_energy_and_motion": "F 82%, Mn 18%"}, {"frequency_cm-1": 401, "symmetry": "Ag", "allowed_in": "Raman", "gruneisen_parameter": 0.39, "slope_cm-1_per_GPa": 9.6, "kinetic_energy_and_motion": "F 78%, Mn 22%; stretches Mn–F"}, {"frequency_cm-1": 404, "symmetry": "Bu", "allowed_in": "neither Raman nor infrared", "gruneisen_parameter": 0.31, "slope_cm-1_per_GPa": 7.6, "kinetic_energy_and_motion": "F 68%, Mn 32%; stretches Mn–F"}, {"frequency_cm-1": 414, "symmetry": "Eg", "allowed_in": "Raman", "gruneisen_parameter": 0.33, "slope_cm-1_per_GPa": 8.3, "kinetic_energy_and_motion": "F 75%, Mn 25%; stretches Mn–F"}, {"frequency_cm-1": 420, "symmetry": "Au", "allowed_in": "infrared", "gruneisen_parameter": 0.35, "slope_cm-1_per_GPa": 8.9, "kinetic_energy_and_motion": "F 77%, Mn 23%; stretches Mn–F"}, {"frequency_cm-1": 496, "symmetry": "Ag", "allowed_in": "Raman", "gruneisen_parameter": 0.15, "slope_cm-1_per_GPa": 4.6, "kinetic_energy_and_motion": "F 93%; stretches Mn–F"}, {"frequency_cm-1": 497, "symmetry": "Eu", "allowed_in": "infrared", "gruneisen_parameter": 0.24, "slope_cm-1_per_GPa": 7.4, "kinetic_energy_and_motion": "F 62%, Mn 38%; stretches Mn–F"}, {"frequency_cm-1": 498, "symmetry": "Bu", "allowed_in": "neither Raman nor infrared", "gruneisen_parameter": 0.19, "slope_cm-1_per_GPa": 5.8, "kinetic_energy_and_motion": "F 87%; stretches Mn–F"}, {"frequency_cm-1": 498, "symmetry": "Bg", "allowed_in": "Raman", "gruneisen_parameter": 0.22, "slope_cm-1_per_GPa": 6.7, "kinetic_energy_and_motion": "F 58%, Mn 42%; stretches Mn–F"}, {"frequency_cm-1": 500, "symmetry": "Ag", "allowed_in": "Raman", "gruneisen_parameter": 0.19, "slope_cm-1_per_GPa": 5.9, "kinetic_energy_and_motion": "F 67%, Mn 33%; stretches Mn–F"}, {"frequency_cm-1": 504, "symmetry": "Eg", "allowed_in": "Raman", "gruneisen_parameter": 0.16, "slope_cm-1_per_GPa": 5.1, "kinetic_energy_and_motion": "F 81%, Mn 19%; stretches Mn–F"}, {"frequency_cm-1": 512, "symmetry": "Au", "allowed_in": "infrared", "gruneisen_parameter": 0.14, "slope_cm-1_per_GPa": 4.3, "kinetic_energy_and_motion": "F 77%, Mn 23%; stretches Mn–F"}, {"frequency_cm-1": 569, "symmetry": "Eu", "allowed_in": "infrared", "gruneisen_parameter": 0.13, "slope_cm-1_per_GPa": 4.5, "kinetic_energy_and_motion": "F 95%; stretches Mn–F"}, {"frequency_cm-1": 589, "symmetry": "Bu", "allowed_in": "neither Raman nor infrared", "gruneisen_parameter": 0.19, "slope_cm-1_per_GPa": 7.0, "kinetic_energy_and_motion": "F 79%, Mn 21%; stretches Mn–F"}, {"frequency_cm-1": 591, "symmetry": "Eg", "allowed_in": "Raman", "gruneisen_parameter": 0.13, "slope_cm-1_per_GPa": 4.6, "kinetic_energy_and_motion": "F 80%, Mn 20%; stretches Mn–F"}, {"frequency_cm-1": 592, "symmetry": "Au", "allowed_in": "infrared", "gruneisen_parameter": 0.06, "slope_cm-1_per_GPa": 2.2, "kinetic_energy_and_motion": "F 81%, Mn 19%; stretches Mn–F"}, {"frequency_cm-1": 605, "symmetry": "Bg", "allowed_in": "Raman", "gruneisen_parameter": 0.05, "slope_cm-1_per_GPa": 1.7, "kinetic_energy_and_motion": "F 92%; stretches Mn–F"}, {"frequency_cm-1": 734, "symmetry": "Bg", "allowed_in": "Raman", "gruneisen_parameter": 0.01, "slope_cm-1_per_GPa": 0.6, "kinetic_energy_and_motion": "F 77%, Mn 23%; stretches Mn–F"}, {"frequency_cm-1": 738, "symmetry": "Eu", "allowed_in": "infrared", "gruneisen_parameter": 0.09, "slope_cm-1_per_GPa": 4.2, "kinetic_energy_and_motion": "F 72%, Mn 28%; stretches Mn–F"}, {"frequency_cm-1": 742, "symmetry": "Bu", "allowed_in": "neither Raman nor infrared", "gruneisen_parameter": 0.08, "slope_cm-1_per_GPa": 3.5, "kinetic_energy_and_motion": "F 76%, Mn 24%; stretches Mn–F"}, {"frequency_cm-1": 744, "symmetry": "Au", "allowed_in": "infrared", "gruneisen_parameter": 0.05, "slope_cm-1_per_GPa": 2.0, "kinetic_energy_and_motion": "F 73%, Mn 27%; stretches Mn–F"}, {"frequency_cm-1": 745, "symmetry": "Eg", "allowed_in": "Raman", "gruneisen_parameter": 0.05, "slope_cm-1_per_GPa": 2.4, "kinetic_energy_and_motion": "F 75%, Mn 25%; stretches Mn–F"}, {"frequency_cm-1": 746, "symmetry": "Eu", "allowed_in": "infrared", "gruneisen_parameter": 0.03, "slope_cm-1_per_GPa": 1.4, "kinetic_energy_and_motion": "F 73%, Mn 27%; stretches Mn–F"}, {"frequency_cm-1": 754, "symmetry": "Ag", "allowed_in": "Raman", "gruneisen_parameter": 0.07, "slope_cm-1_per_GPa": 3.0, "kinetic_energy_and_motion": "F 68%, Mn 32%; stretches Mn–F"}, {"frequency_cm-1": 755, "symmetry": "Bg", "allowed_in": "Raman", "gruneisen_parameter": 0.04, "slope_cm-1_per_GPa": 2.0, "kinetic_energy_and_motion": "F 67%, Mn 33%; stretches Mn–F"}, {"frequency_cm-1": 758, "symmetry": "Ag", "allowed_in": "Raman", "gruneisen_parameter": 0.03, "slope_cm-1_per_GPa": 1.4, "kinetic_energy_and_motion": "F 73%, Mn 27%; stretches Mn–F"}, {"frequency_cm-1": 763, "symmetry": "Au", "allowed_in": "infrared", "gruneisen_parameter": 0.08, "slope_cm-1_per_GPa": 3.8, "kinetic_energy_and_motion": "F 68%, Mn 32%; stretches Mn–F"}, {"frequency_cm-1": 763, "symmetry": "Eg", "allowed_in": "Raman", "gruneisen_parameter": 0.08, "slope_cm-1_per_GPa": 3.7, "kinetic_energy_and_motion": "F 67%, Mn 33%; stretches Mn–F"}, {"frequency_cm-1": 766, "symmetry": "Bu", "allowed_in": "neither Raman nor infrared", "gruneisen_parameter": 0.05, "slope_cm-1_per_GPa": 2.4, "kinetic_energy_and_motion": "F 67%, Mn 33%; stretches Mn–F"}], "bulk_modulus_GPa": 16, "percent_change_of_axes_for_1_percent_of_volume": {"a": -0.04, "c": 1.08}}, "structure": {"origin_choice": 2, "cell": {"a": 12.611, "c": 6.061}, "sites": [["Mn", "16f", 0.1203, 0.12, 0.2634], ["F", "16f", 0.0254, 0.3822, 0.2194], ["F", "16f", 0.0296, 0.3612, 0.7993], ["F", "16f", 0.1128, 0.0206, 0.4535], ["F", "16f", 0.1308, 0.017, 0.0264]], "relaxed_in": "r²SCAN+U (U = 1.7 eV on Mn)", "starting_structure": "a calculated one from the Materials Project"}, "ground_state": {"method": "r²SCAN+U", "program": "dft", "energy_above_hull_meV_per_atom": 0, "magnetic_order": "antiferromagnetic", "kind_of_order_is_decided_in_this_method": false}, "notes_on_the_results": {"notes": ["A separate calculation of its harmonic spectrum, by frozen waves, found no imaginary mode at its own wavevectors.", "The remaining notes are on the crystal's structure and ground state.", "The magnetic order is undecided, since the lowest states are too close to rank with confidence.", "The gap depends on the order: in r²SCAN+U and on the same k-points, another state, with a net moment of 3.0 μB per formula unit, has a gap that is 0.26 eV narrower."]}, "run_times": {"this_property": ["r²SCAN+U relaxation in a fixed cell, 5 runs (40 atoms, 81 k-points, spin-polarised): from 73 s (3 steps) to 98 s (5 steps) on 16 vCPUs (AMD EPYC), summing to 7.1 min.", "r²SCAN+U finite-difference Γ-point phonons with their ground state, 3 runs (40 atoms, 45 k-points, spin-polarised): 19 to 22 min each on 16 vCPUs (AMD EPYC), summing to 61 min.", "Together these used 18 vCPU-hours."]}}